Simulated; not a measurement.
{"formula": "K2CuCl4·2H2O", "space_group": "P4_2/mnm", "property": "lattice thermal conductivity", "of": {"temperature_K": 300}, "method": {"name": "harmonic phonons by finite displacements in r²SCAN", "program": "Our DFT code for the forces and phonopy 4.13 for the interpolation, with our own scripts for the force constants and sums", "known_error": "In our tests of r²SCAN, 11 of 136 crystals with a measured structure had an imaginary mode, and in 7 crystals whose lowest mode was at 20i to 73i cm⁻¹, VASP's lay within 9 cm⁻¹ of it."}, "notes": ["The remaining notes are on the crystal's structure and ground state.", "r²SCAN can choose the wrong magnetic order, or give one to a crystal that really has none."], "caution": "Some of these results are doubtful; see the notes after them.", "values": {"conductivity_W_per_m_K": null}, "structure": {"cell": {"a": 7.433, "c": 7.878}, "sites": [["K", "4d", 0, 0.5, 0.25], ["Cu", "2a", 0, 0, 0], ["O", "4e", 0, 0, 0.2471], ["H", "8j", 0.0757, 0.0757, 0.3201], ["Cl", "4f", 0.2164, 0.2164, 0], ["Cl", "4g", 0.2769, 0.7231, 0]], "relaxed_in": "r²SCAN", "starting_structure": "a measured one from the Crystallography Open Database"}, "ground_state": {"method": "r²SCAN", "program": "our DFT code", "energy_above_hull_meV_per_atom": 3, "magnetic_order": "ferromagnetic"}, "notes_on_the_results": {"notes": ["No conductivity was calculated, since the Boltzmann equation needs every phonon to be real.", "There are imaginary modes at 6 of the 6 wavevectors that were calculated. The lowest calculated mode is 52i cm⁻¹ at Z. It has 63% of its kinetic energy on O, 20% on K and 17% on Cl, and moves the atoms mostly perpendicular to c. O moves furthest. So the crystal would distort at 0 K, unless zero-point motion prevents it. Heat can make such a structure stable, which harmonic phonons can't show.", "The remaining notes are on the crystal's structure and ground state.", "Without a U, the gap in r²SCAN of a compound with moments on an open d shell can be several times too narrow."]}, "run_times": {"this_property": ["Our DFT code, r²SCAN single point, 58 runs (spin-polarised): from 15 s (26 atoms, 64 k-points) to 87 s (52 atoms, 32 k-points) on 16 vCPUs (AMD EPYC), summing to 58 min.", "Our DFT code, PBEsol+U single point, 2 runs (26 atoms, 3×3×3 k-mesh, spin-polarised): 11 s each on 4 vCPUs (AMD EPYC).", "Our DFT code, PBEsol+U single point (26 atoms, 5×5×5 k-mesh, spin-polarised): 11 s on 16 vCPUs (AMD EPYC).", "Our DFT code, PBEsol+U search for the lowest filling of the orbitals (26 atoms, 8 k-points, spin-polarised, light settings): 42 s on 4 vCPUs (AMD EPYC).", "Our DFT code, PBEsol+U relaxation (26 atoms, 3×3×3 k-mesh, spin-polarised, 6 steps): 12 s on 16 vCPUs (AMD EPYC).", "Our DFT code, PBEsol+U single point with band energies, 2 runs (26 atoms, 5×5×5 k-mesh, spin-polarised): 12 s (bands at 25 k-points) and 14 s (bands at 19 k-points) on 16 vCPUs (AMD EPYC).", "Our DFT code, PBEsol+U DFPT permittivity and Born charges with their ground state (26 atoms, 36 k-points, further k-points of its own for the field's response, spin-polarised): 40 s on 16 vCPUs (AMD EPYC).", "phonopy, phonon spectrum and thermal properties from given force constants (26 atoms): 4 s on 4 vCPUs (AMD EPYC).", "phonopy, phonon density of states from given force constants (26 atoms): 3 s on 4 vCPUs (AMD EPYC).", "Together these used 16 vCPU-hours."]}}